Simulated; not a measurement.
{"formula": "Sr2PtAlO6", "space_group": "R-3m", "property": "magnetic moments under pressure", "method": {"name": "r²SCAN, from cells of slightly less and more volume with the shape and atoms relaxed, at 0 K", "program": "dft", "known_error": "In our tests of r²SCAN on three strongly magnetic metals, the net moment's fall with pressure was within 12% of the measured one in two of them, but three times too small in YFe₂, and in 29 crystals whose d ln m/d ln V was 1 or more, another meta-GGA found no magnetic order in half, and typically differed by a factor of two in the rest."}, "notes": ["The values leave out spin–orbit coupling.", "The remaining notes are on the crystal's structure and ground state.", "Without a U, r²SCAN can turn an insulating oxide or halide with moments into a metal.", "r²SCAN can give a metal moments that are too large, or that the real one lacks, and can choose the wrong order."], "caution": "Some of these results are doubtful; see the notes after them.", "structure": {"cell": {"a": 5.517, "c": 27.826}, "sites": [["Sr", "6c", 0, 0, 0.1271], ["Sr", "6c", 0, 0, 0.2854], ["Pt", "6c", 0, 0, 0.4097], ["Al", "3a", 0, 0, 0], ["Al", "3b", 0, 0, 0.5], ["O", "18h", 0.1559, 0.8441, 0.4571], ["O", "18h", 0.1606, 0.8394, 0.0385]], "relaxed_in": "r²SCAN", "starting_structure": "a calculated one from the Alexandria database"}, "values": {"log_moment_slope_with_log_volume": 0.25, "hydrostatic_bulk_modulus_GPa": 135}, "ground_state": {"method": "r²SCAN", "program": "dft", "energy_above_hull_meV_per_atom": 41, "magnetic_order": "ferromagnetic", "kind_of_order_is_decided_in_this_method": false}, "notes_on_the_results": {"notes": ["With 2% less and more volume (steps of 0.02 in ln V), and the shape and atoms relaxed, in the same magnetic order, the pressure changes by +2.84 and −2.57 GPa, which is a bulk modulus of 135 GPa. Each 1% of volume changes a by 0.36% and c by 0.29%.", "The integral of the spin density's size, which is 0.11 μB per atom, changes by −0.62% when squeezed and by +0.36% when stretched, so d ln m/d ln V is 0.25. The net moment changes by −0.004 and +0.001 μB per formula unit.", "Its elastic constants didn't settle whether the structure is mechanically stable, and these results are for it with its symmetry kept.", "The remaining notes are on the crystal's structure and ground state.", "The magnetic order is undecided, since the lowest states are too close to rank with confidence.", "The Pt ions lie on a symmetry axis and, by a rough count from the net moment, may have their d level partly filled. Uniform strains that split it led to no clearly lower state, but no run started from a Jahn–Teller distortion that alternates from ion to ion. So r²SCAN could have missed a gap that needs such a distortion, or an order of the orbitals or charges.", "The moments vanish in a run with spin–orbit coupling, so the magnetic order that is given may exist only without it."]}, "run_times": {"this_property": ["r²SCAN relaxation in a fixed cell, 5 runs (20 atoms, 392 k-points, spin-polarised): from 22 s (2 steps) to 91 s (5 steps) on 16 vCPUs, summing to 3.5 min."]}}